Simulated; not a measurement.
{"formula": "GeI2", "space_group": "P-3m1", "property": "the gap and the moments in a hybrid functional", "method": {"name": "a hybrid functional, starting from the crystal as relaxed in r²SCAN+rVV10", "program": "dft", "settings": {"hybrid": "r2SCANh"}, "run_in": "r²SCANh", "as_run": ["The DFT code calculated the crystal as relaxed in r²SCAN+rVV10, with no atom moved, in r²SCANh, which has 10% exact exchange at every range, with the rest of exchange and correlation from r²SCAN."], "in_general": "Bands and any moments are made self-consistent in the hybrid from the ground state's magnetic order, with atoms held and without spin–orbit coupling. The less a crystal screens, the more exact exchange it needs. In our tests against 125 nonmagnetic solids' measured gaps, HSE06 was mostly nearer where PBE0 gave under 5 eV, which averaged 0.5 too wide. PBE0 was nearer above. Beyond 6.5 eV both fell short. The DFT code gives the levels and the moments, and our own scripts find the band edges among them.", "caveats": ["Spin–orbit coupling, which is left out, may narrow this gap. In our tests on 207 iodides, pooled over methods from PBE and r²SCAN to hybrids and G₀W₀, it took 0.2 eV off the gap in the median, and up to 0.5."]}, "notes": ["The DFT code calculated the crystal as relaxed in r²SCAN+rVV10, with no atom moved, in r²SCANh, which has 10% exact exchange at every range, with the rest of exchange and correlation from r²SCAN."], "values": {"band_gap_by_r²SCANh_in_eV": 2.68}, "structure": {"cell": {"a": 4.223, "c": 6.895}, "sites": [["Ge", "1a", 0, 0, 0], ["I", "2d", "1/3", "2/3", 0.2534]], "relaxed_in": "r²SCAN+rVV10", "starting_structure": "a calculated one from the Materials Cloud three-dimensional crystals database, as copied in the data set Massive Atomic Diversity"}, "notes_on_the_results": {"notes": ["Band gap (r²SCANh): 2.68 eV, indirect, from a point near k = (0.1, 0, 0.42) to A. At their nearest, the two edges' k-points lie 0.19 Å⁻¹ apart. The least direct gap is 2.71 eV, at A. Spin–orbit coupling, which is left out, may narrow this gap. In our tests on 207 iodides, pooled over methods from PBE and r²SCAN to hybrids and G₀W₀, it took 0.2 eV off the gap in the median, and up to 0.5. r²SCAN+rVV10's own gap is 2.19 eV, and its least direct gap is 2.21 eV. Here k is in the reciprocal axes of the conventional cell."]}, "run_times": {"this_calculation": ["r²SCANh single point with band energies (3 atoms, 144 k-points, bands at 3 k-points): 15 s on 16 vCPUs (AMD EPYC)."]}}